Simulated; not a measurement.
{"formula": "YbMnGe", "space_group": "P-62m", "property": "orbital make-up of the electronic states", "method": {"name": "r²SCAN, with Löwdin's projections of the states", "program": "our DFT code", "known_error": "In our tests on 61 crystals, our DFT code and VASP agreed within 0.05 eV on a centre and 1 point on a share nine times in ten, but another choice of orbitals often changes a share by 10 to 60% of itself, and typically moves a centre by 0.1 eV, or by 0.3 for an early metal's d and 0.7 for a metal's p."}, "notes": ["Our DFT code projects the states on free atoms' orbitals, made orthogonal by Löwdin's method, and our own script averages over energy, so counts and shares are approximate.", "A shell's centre is the mean energy of the middle 80% of its filled states, over all its element's atoms, and its marks are the means around their 10% and 90% points. Its count includes its share of the bonds, so a formally empty shell has one too.", "Energies are from the Fermi level, and states are counted down to −12 eV, or −17 for Yb 5d, Ge 4s and Ge 4p. A shell may have gaps between its marks, so its centre is a mean and needn't be a level. Weight in a distant band can pull a mark far out, and the centre too.", "Densities of states are of both spins, and are converged to about 5%, except beside narrow peaks and in dips. Those at the Fermi level are averaged over about 0.1 eV, so beside a steep edge they take in its tail.", "The rest of the states lies in shells that aren't named, such as most elements' outer s, or in no orbital, as between the atoms. Most metals' empty p shells aren't projected on, so their neighbours' counts and shares take in part of that weight.", "The d shell of Yb is wide enough to take in part of the neighbours' states, so its weight in the filled states and at the Fermi level can be too high.", "These states are calculated without spin–orbit coupling, which would split Yb 4f.", "The remaining notes are on the crystal's structure and ground state.", "A real form can lie above another if it is made at high pressure or temperature. DFT can also misrank two forms, as r²SCAN puts rutile above anatase, and hcp Co above bcc.", "r²SCAN binds trivalent Yb too weakly, by about 0.6 eV for each Yb atom beyond its usual error, and divalent YbCl₂ by 0.4, in our tests against measurement. It also puts Yb's filled 4f levels too high, which narrows the gap of a compound of divalent Yb or closes it.", "r²SCAN can give a metal moments that are too large, or that the real one lacks, and can choose the wrong order.", "r²SCAN's large moments on Mn made several metals' volumes over 5% too large in our tests."], "caution": "The crystal's structure or ground state is in some doubt; see the notes after the results.", "structure": {"cell": {"a": 6.968, "c": 4.261}, "sites": [["Yb", "3f", 0.4233, 0, 0], ["Mn", "3g", 0.7636, 0, 0.5], ["Ge", "1a", 0, 0, 0], ["Ge", "2d", "1/3", "2/3", 0.5]], "relaxed_in": "r²SCAN", "starting_structure": "a measured one from the Crystallography Open Database"}, "values": {"filled_shells": {"Yb 5d": {"electrons_per_atom": 2.0, "centre_eV": -3.34, "lower_mark_eV": -8.8, "upper_mark_eV": -0.6}, "Yb 4f": {"electrons_per_atom": 13.7, "centre_eV": -0.46, "lower_mark_eV": -0.8, "upper_mark_eV": -0.2}, "Mn 3d": {"electrons_per_atom": 5.4, "centre_eV": -3.42, "lower_mark_eV": -4.4, "upper_mark_eV": -1.5}, "Ge 4s": {"electrons_per_atom": 1.3, "centre_eV": -8.79, "lower_mark_eV": -9.7, "upper_mark_eV": -5.7}, "Ge 4p": {"electrons_per_atom": 3.3, "centre_eV": -2.5, "lower_mark_eV": -4.7, "upper_mark_eV": -0.9}}, "states_at_the_fermi_level_per_eV_per_atom": 1.06, "mean_states_per_eV_per_atom_in_ranges_from_the_fermi_level": {"−1.5 to 0 eV": 3.47, "−0.3 to 0 eV": 4.5, "0 to 0.3 eV": 0.5, "0 to 1.5 eV": 0.79}, "shares_at_the_fermi_level_percent": {"Yb 4f": 80, "Mn 3d": 7, "Yb 5d": 6, "Ge 4p": 4, "the rest": 2}, "states_at_the_fermi_level_per_eV_per_atom_of_its_element": {"Yb 5d": 0.18, "Yb 4f": 2.56, "Mn 3d": 0.24, "Ge 4s": 0.004, "Ge 4p": 0.14}}, "ground_state": {"method": "r²SCAN", "program": "our DFT code", "energy_above_hull_meV_per_atom": 17, "magnetic_order": "antiferromagnetic", "kind_of_order_is_decided_in_this_method": false}, "notes_on_the_results": {"notes": ["Within 1.5 eV of the Fermi level the density of states, per eV and atom and averaged over about 0.1 eV, is highest (7.76) at −0.40 eV. It stays above half of that from −0.72 to −0.12 eV. Within 1.5 eV of the Fermi level it is lowest (0.39) at +0.30 eV.", "The remaining notes are on the crystal's structure and ground state.", "The crystal lies 17 meV per atom above another structure of this formula, a measured one (COD 1531477) in space group Pnma.", "The magnetic order is undecided, since the lowest states are too close to rank with confidence.", "In its magnetic order, a distortion strains the crystal by up to 0.4% and shifts atoms by up to 0.02 Å, which is averaged out in the structure that is given.", "Spin–orbit coupling takes the ground state's density of states at the Fermi level from 1.06 to 2.37 per eV per atom. So large a change may come from a sharp peak, and is then unreliable."]}, "run_times": {"this_property": ["Our DFT code, r²SCAN single point with density of states (18 atoms, 120 k-points, 960-point k-mesh for the density of states, spin-polarised): 11 min on 16 vCPUs (AMD EPYC)."]}}